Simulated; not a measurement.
{"material": "amorphous SiO₂/largely crystalline HfO₂ with an oxide layer of 75% Be and 25% Ca", "family": "dipole layers between amorphous silica and largely crystalline hafnia", "design": {"dopant": "Be", "codopant": "Ca", "share": 25}, "added_cations_1e14_per_cm2": {"Be": 5.44, "Ca": 1.81}, "method": "Learned potentials made this structure. NEP89 quenched the two films, and PET-MAD relaxed them, and then, with every mass set to 25 u, melted the middle of the stack at 5000 K, held it at 3200 K for 4.5 ps, cooled it to 1400 K in 9 ps and then to 100 K, and relaxed it. r²SCAN at 500 eV (PAW, Γ point, dipole correction) then relaxed it for up to 12 steps, towards 0.12 eV/Å. Atoms tagged 0 stayed where the potentials put them, and those tagged 2 moved as one body. The undoped stacks' and crystalline oxides' values were calculated beforehand in the DFT code, with the same PAW files. A threshold shift is the vacuum step of a blank, which is the same stack with a layer of HfO₂, less this stack's.", "check_against_measurements": "This method missed its check: for six elements, differences between mean shifts were 0.32 V off, where 0.25 was allowed and predicting no change gives 0.44. That supports a large change's direction, and not its size. The other quantities are unchecked. No measured shift was compared for Be. No measured shift was compared for Ca.", "limits": "There is no silicon channel, gate metal or fixed charge, and the layer was put at the interface by hand. The potentials have no explicit long-range electrostatics. PET-MAD's energies favour large dipoles more than r²SCAN's do, so it probably exaggerates differences between layers. The slab's free faces can set its gap. The melt's height is fixed by an assumed volume for each oxide, which the added thickness mostly repeats.", "note": "This is one small glass. Its step scatters from glass to glass by 0.6 to 1.2 V, depending on the layer, so only the mean of many is a prediction. A state's shares are as the DFT code divides it among the atoms, and another division would give other shares.", "zero_of_the_shifts": "The blank only adds HfO₂ to HfO₂, which should shift nothing, yet its vacuum step lies 0.26 ± 0.05 V from that of the stack with no layer, for an unknown cause. So the zero of these shifts is unsure by about that much, and those from the blank were mostly more negative than the measured ones. This layer's mean shift is negative from the blank and positive from the stack with no layer, so the calculation doesn't show which way it moves a threshold.", "threshold_shift_of_all_cells_V": {"mean": -0.222, "standard_error": 0.069, "cells": 128, "mean_from_the_stack_with_no_layer": 0.042}, "r2SCAN": {"vacuum_step_hafnia_less_silica_eV": -1.401, "slab_gap_eV": 3.476, "highest_filled_state_shares": {"O": 0.92, "Si": 0.0, "Hf": 0.01, "Be": 0.07, "Ca": 0.0}, "lowest_empty_state_shares": {"O": 0.4, "Si": 0.0, "Hf": 0.6, "Be": 0.0, "Ca": 0.0}, "threshold_shift_V": -0.294, "largest_force_left_eV_per_angstrom": 0.113, "dopants": {"Be": {"effective_coordination_number": 2.99, "oxygen_bond_angstrom": 1.555, "share_of_its_oxygens_on_Si": 0.57, "share_of_its_oxygens_on_Hf": 0.36}, "Ca": {"effective_coordination_number": 4.77, "oxygen_bond_angstrom": 2.349, "share_of_its_oxygens_on_Si": 0.78, "share_of_its_oxygens_on_Hf": 0.33}}, "Si_O_Si_bridges": 42, "oxygens_on_one_Si": 12, "O_O_bonds": 0}, "structure_from_the_learned_potentials": {"cell_angstrom": [10.5, 10.5, 28.0], "elements": "O O O O O Si Si O O O O O O O Si O O Si O O O Si Si Si Si O O Si O O O Si O Si O O O O O O O Si O O O Si O Si O O Si Si O O Si O Si O O Si Si O O O Si O Si O O Si O Si O O O O Hf Hf O Hf Hf O O O O O O O O Hf O O Hf Hf O Hf O Hf Hf O O O Hf O Hf Hf O Hf O Hf O O O O Hf O Hf Hf O Hf O Hf O Hf O O O O O O O O O O O O O O O Hf Hf Hf O O O O Be O O O Be Ca O O Be Be Ca Be O Be", "tags": "0001000011000001111000010111010011111001001001101011111011010011100111102112122122111112222121222111112112221121221212221112111222121122212121121111111111111111", "positions_angstrom": [[8.595, 2.858, 5.333], [7.49, 2.323, 7.643], [4.572, 2.184, 7.927], [2.972, 8.104, 13.402], [8.938, 7.068, 8.584], [7.246, 3.088, 6.234], [4.482, 1.883, 6.338], [7.182, 4.684, 6.516], [8.059, 3.041, 11.508], [3.644, 2.345, 10.431], [0.291, 10.341, 7.997], [3.583, 8.041, 5.881], [9.866, 8.601, 6.291], [5.073, 6.066, 6.445], [10.054, 2.414, 5.935], [9.882, 4.795, 11.902], [1.558, 3.614, 11.336], [4.744, 1.663, 9.467], [6.211, 2.001, 10.068], [5.875, 2.416, 5.654], [7.478, 7.368, 6.482], [3.532, 6.531, 6.485], [8.811, 2.454, 8.565], [4.289, 8.221, 12.381], [6.568, 6.095, 7.019], [8.606, 4.167, 8.988], [2.008, 10.002, 10.398], [5.612, 1.872, 14.179], [2.935, 6.519, 8.005], [3.457, 4.897, 10.028], [10.207, 0.818, 5.597], [3.209, 9.513, 6.468], [5.273, 7.047, 12.913], [0.733, 9.841, 11.378], [0.745, 0.471, 12.58], [3.968, 1.661, 14.446], [9.012, 1.192, 9.512], [2.65, 5.409, 5.671], [6.499, 6.269, 8.64], [4.556, 0.075, 9.686], [4.184, 0.282, 6.093], [2.167, 3.931, 6.212], [0.976, 5.625, 9.766], [8.343, 9.506, 8.11], [10.048, 2.59, 7.545], [8.035, 5.749, 9.209], [5.827, 2.377, 12.664], [9.527, 10.202, 9.007], [7.805, 5.759, 10.799], [0.786, 3.398, 5.509], [3.216, 3.733, 11.145], [3.723, 0.661, 15.723], [9.965, 9.562, 10.41], [3.807, 8.256, 10.768], [0.832, 5.108, 11.329], [2.064, 4.099, 7.846], [3.384, 9.465, 9.702], [3.818, 9.654, 15.343], [1.741, 9.798, 5.873], [8.29, 4.624, 11.871], [8.673, 8.107, 7.315], [3.147, 9.31, 8.071], [0.679, 8.616, 12.474], [7.807, 9.821, 18.878], [6.587, 9.957, 13.082], [3.262, 2.797, 5.807], [2.335, 5.307, 8.917], [5.079, 9.637, 12.533], [7.313, 8.644, 13.577], [6.908, 1.918, 11.525], [7.344, 0.41, 11.968], [0.245, 10.005, 6.407], [3.981, 2.791, 22.601], [5.086, 2.744, 18.907], [5.064, 4.648, 17.021], [1.539, 2.79, 22.661], [8.949, 1.069, 18.53], [2.689, 4.54, 22.236], [9.189, 8.039, 20.647], [0.979, 9.741, 17.101], [0.1, 6.289, 21.137], [9.23, 9.795, 22.597], [5.074, 6.314, 18.959], [2.549, 6.374, 18.781], [2.398, 7.845, 16.629], [5.16, 8.053, 17.062], [2.401, 1.143, 16.558], [9.229, 2.794, 22.599], [6.788, 2.792, 22.654], [2.688, 1.04, 22.234], [6.468, 1.042, 20.836], [7.826, 6.333, 18.721], [7.935, 4.541, 22.228], [3.706, 4.591, 18.48], [1.539, 9.788, 22.66], [0.102, 2.791, 21.131], [9.191, 1.048, 20.643], [1.048, 2.841, 17.166], [3.655, 1.071, 18.608], [5.078, 9.841, 18.974], [10.305, 4.589, 17.046], [7.432, 1.055, 17.061], [2.688, 8.038, 22.237], [2.553, 9.813, 18.442], [1.125, 6.308, 17.37], [5.35, 6.292, 21.127], [6.464, 4.542, 20.837], [7.935, 8.041, 22.229], [9.471, 5.535, 14.843], [6.405, 2.918, 17.26], [3.941, 1.042, 20.649], [1.226, 9.527, 15.024], [6.788, 6.292, 22.652], [3.981, 9.794, 22.606], [8.97, 8.073, 18.543], [3.94, 8.046, 20.65], [3.739, 8.034, 18.436], [7.938, 1.042, 22.226], [1.217, 1.041, 20.845], [0.104, 9.789, 21.13], [10.357, 6.282, 19.0], [8.918, 4.564, 18.554], [2.558, 2.736, 18.642], [5.351, 2.791, 21.128], [7.621, 8.183, 16.993], [0.625, 3.17, 15.17], [10.348, 2.813, 18.927], [1.215, 4.542, 20.85], [1.541, 6.289, 22.667], [3.984, 6.292, 22.603], [7.833, 2.821, 18.789], [6.789, 9.792, 22.655], [10.383, 8.014, 17.078], [10.337, 9.78, 18.956], [9.186, 4.548, 20.644], [3.937, 4.546, 20.647], [9.23, 6.291, 22.608], [10.386, 1.0, 17.054], [1.216, 8.036, 20.848], [6.44, 9.77, 17.402], [5.35, 9.793, 21.131], [6.433, 6.359, 17.19], [7.577, 4.542, 16.988], [6.466, 8.043, 20.838], [2.281, 4.613, 16.98], [6.349, 0.446, 14.39], [8.04, 5.616, 14.517], [4.876, 0.972, 16.885], [3.682, 3.91, 12.646], [1.616, 6.078, 12.301], [10.197, 4.403, 15.401], [5.277, 4.889, 13.85], [6.715, 6.392, 15.074], [7.492, 4.938, 13.213], [0.76, 9.757, 13.623], [1.698, 7.479, 12.722], [1.787, 2.472, 13.432], [2.666, 8.674, 15.062], [6.108, 2.992, 15.184], [6.484, 7.408, 13.88]]}, "structure_after_r2SCAN": {"cell_angstrom": [10.5, 10.5, 28.0], "elements": "O O O O O Si Si O O O O O O O Si O O Si O O O Si Si Si Si O O Si O O O Si O Si O O O O O O O Si O O O Si O Si O O Si Si O O Si O Si O O Si Si O O O Si O Si O O Si O Si O O O O Hf Hf O Hf Hf O O O O O O O O Hf O O Hf Hf O Hf O Hf Hf O O O Hf O Hf Hf O Hf O Hf O O O O Hf O Hf Hf O Hf O Hf O Hf O O O O O O O O O O O O O O O Hf Hf Hf O O O O Be O O O Be Ca O O Be Be Ca Be O Be", "tags": "0001000011000001111000010111010011111001001001101011111011010011100111102112122122111112222121222111112112221121221212221112111222121122212121121111111111111111", "positions_angstrom": [[8.595, 2.858, 5.333], [7.49, 2.323, 7.643], [4.572, 2.184, 7.927], [3.11, 8.199, 13.364], [8.938, 7.068, 8.584], [7.246, 3.088, 6.234], [4.482, 1.883, 6.338], [7.182, 4.684, 6.516], [8.21, 3.076, 11.413], [3.744, 2.385, 10.459], [0.291, 10.341, 7.997], [3.583, 8.041, 5.881], [9.866, 8.601, 6.291], [5.073, 6.066, 6.445], [10.054, 2.414, 5.935], [9.989, 4.837, 11.898], [1.68, 3.688, 11.337], [4.8, 1.69, 9.455], [6.293, 2.05, 9.976], [5.875, 2.416, 5.654], [7.478, 7.368, 6.482], [3.532, 6.531, 6.485], [8.811, 2.454, 8.565], [4.406, 8.315, 12.322], [6.568, 6.095, 7.019], [8.609, 4.176, 8.959], [2.053, 10.057, 10.358], [5.772, 2.013, 14.034], [2.935, 6.519, 8.005], [3.519, 4.928, 9.97], [10.207, 0.818, 5.597], [3.209, 9.513, 6.468], [5.421, 7.158, 12.818], [0.776, 9.892, 11.324], [0.77, 0.556, 12.488], [4.132, 1.816, 14.274], [9.023, 1.192, 9.508], [2.65, 5.409, 5.671], [6.499, 6.269, 8.64], [4.603, 0.106, 9.659], [4.184, 0.282, 6.093], [2.167, 3.931, 6.212], [1.009, 5.663, 9.78], [8.343, 9.506, 8.11], [10.048, 2.59, 7.545], [8.045, 5.749, 9.196], [5.963, 2.475, 12.516], [9.527, 10.202, 9.007], [7.87, 5.773, 10.792], [0.786, 3.398, 5.509], [3.338, 3.803, 11.125], [3.899, 0.862, 15.574], [9.996, 9.555, 10.395], [3.869, 8.311, 10.74], [0.933, 5.174, 11.351], [2.064, 4.099, 7.846], [3.425, 9.505, 9.676], [3.989, 9.851, 15.225], [1.741, 9.798, 5.873], [8.405, 4.647, 11.844], [8.673, 8.107, 7.315], [3.147, 9.31, 8.071], [0.797, 8.69, 12.447], [8.015, 10.076, 18.675], [6.704, 10.068, 12.973], [3.262, 2.797, 5.807], [2.335, 5.307, 8.917], [5.181, 9.74, 12.468], [7.47, 8.774, 13.438], [7.037, 1.981, 11.403], [7.458, 0.475, 11.835], [0.245, 10.005, 6.407], [4.195, 3.065, 22.401], [5.293, 3.011, 18.71], [5.27, 4.905, 16.808], [1.753, 3.064, 22.462], [9.141, 1.333, 18.339], [2.903, 4.813, 22.036], [9.403, 8.313, 20.448], [1.177, 10.024, 16.952], [0.314, 6.563, 20.938], [9.444, 10.068, 22.398], [5.287, 6.567, 18.758], [2.762, 6.628, 18.612], [2.63, 8.05, 16.456], [5.383, 8.303, 16.877], [2.582, 1.391, 16.381], [9.443, 3.068, 22.4], [7.002, 3.065, 22.455], [2.902, 1.313, 22.035], [6.682, 1.316, 20.637], [8.039, 6.587, 18.53], [8.149, 4.815, 22.029], [3.919, 4.85, 18.282], [1.753, 10.062, 22.46], [0.316, 3.065, 20.932], [9.405, 1.322, 20.444], [1.251, 3.104, 16.989], [3.864, 1.334, 18.432], [5.295, 10.106, 18.777], [10.519, 4.855, 16.856], [7.638, 1.317, 16.874], [2.902, 8.312, 22.038], [2.769, 10.068, 18.26], [1.344, 6.562, 17.195], [5.564, 6.566, 20.928], [6.678, 4.816, 20.638], [8.149, 8.314, 22.03], [9.686, 5.802, 14.66], [6.616, 3.172, 17.079], [4.155, 1.316, 20.45], [1.414, 9.747, 14.907], [7.002, 6.566, 22.453], [4.195, 10.068, 22.407], [9.181, 8.33, 18.346], [4.154, 8.319, 20.451], [3.956, 8.288, 18.242], [8.152, 1.316, 22.027], [1.431, 1.314, 20.646], [0.318, 10.063, 20.931], [10.565, 6.541, 18.81], [9.132, 4.821, 18.358], [2.763, 2.994, 18.45], [5.565, 3.065, 20.929], [7.843, 8.434, 16.794], [0.823, 3.427, 15.002], [10.555, 3.087, 18.736], [1.429, 4.816, 20.65], [1.755, 6.563, 22.468], [4.198, 6.566, 22.404], [8.035, 3.085, 18.61], [7.003, 10.066, 22.456], [10.616, 8.281, 16.92], [10.54, 10.06, 18.771], [9.4, 4.821, 20.445], [4.151, 4.819, 20.448], [9.444, 6.564, 22.409], [10.578, 1.269, 16.872], [1.43, 8.31, 20.649], [6.657, 10.025, 17.204], [5.564, 10.066, 20.932], [6.653, 6.616, 17.015], [7.796, 4.783, 16.784], [6.68, 8.316, 20.639], [2.5, 4.87, 16.796], [6.504, 0.582, 14.272], [8.236, 5.747, 14.413], [5.061, 1.208, 16.707], [3.838, 4.032, 12.602], [1.73, 6.162, 12.29], [10.424, 4.676, 15.217], [5.393, 5.047, 13.841], [6.92, 6.572, 14.923], [7.636, 4.929, 13.207], [0.859, 9.871, 13.539], [1.822, 7.566, 12.707], [1.898, 2.508, 13.338], [2.845, 8.857, 14.965], [6.256, 3.143, 15.029], [6.656, 7.54, 13.728]]}, "run_times": ["melt and quench of 2 cells with the learned potential PET-MAD, 64 runs (160 atoms): 3,147 to 11,234 s each on 4 vCPUs (AMD EPYC, Intel Xeon).", "r²SCAN relaxation, 128 runs (160 atoms): 100 to 1,109 s each on 16 vCPUs (AMD EPYC, Intel Xeon).", "HSE06 single point, 4 runs (160 atoms): 388 to 697 s each on 16 vCPUs (AMD EPYC, Intel Xeon)."]}